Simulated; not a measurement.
{"formula": "Nb5AlSn2", "space_group": "I4/mcm", "property": "plasma frequency and Fermi velocity", "method": {"name": "r²SCAN", "program": "The DFT code and BoltzTraP2 26.3.1", "known_error": "In our tests on 28 metals, its plasma frequencies missed the measured ones by 13% in the median and were mostly too high, most of all in the magnets Fe and FeSn, at 1.7 and 2.6 times the measured."}, "notes": ["BoltzTraP2 interpolated the bands from 3272 irreducible k-points. The sums over the Fermi surface are at 300 K, without spin–orbit coupling. The plasma frequency is Drude's, unscreened. All electrons are taken to have one mean free path λ, which isn't calculated. Correlations that make electrons heavier are left out."], "structure": {"cell": {"a": 10.691, "c": 5.169}, "sites": [["Nb", "4b", 0, 0.5, 0.25], ["Nb", "16k", 0.0715, 0.2175, 0], ["Al", "4a", 0, 0, 0.25], ["Sn", "8h", 0.1683, 0.6683, 0]], "relaxed_in": "r²SCAN", "starting_structure": "a calculated one from the Materials Cloud three-dimensional crystals database, as copied in the data set Massive Atomic Diversity"}, "values": {"plasma_frequency_eV": 2.91, "rms_fermi_velocity_1e5_m_per_s": 3.18, "resistivity_times_mean_free_path_1e-16_ohm_m2": 20.6, "lowest_plasma_frequency_eV": 2.49, "highest_plasma_frequency_eV": 3.6, "resistivity_times_mean_free_path_along_best_axis_1e-16_ohm_m2": 15.6, "resistivity_times_mean_free_path_along_worst_axis_1e-16_ohm_m2": 24.6}, "ground_state": {"method": "r²SCAN", "program": "dft", "energy_above_hull_meV_per_atom": 0, "magnetic_order": "none"}, "notes_on_the_results": {"notes": ["The plasma frequency is 2.49 eV in the ab plane and 3.60 along c, with a root mean square of 2.91.", "The resistivity times λ is 24.6 × 10⁻¹⁶ Ω m² in the ab plane and 15.6 along c, with a harmonic mean of 20.6."]}, "run_times": {"this_property": ["r²SCAN single point with band energies, 14 runs (16 atoms, 160 k-points): from 7 s (bands at 42 k-points) to 86 s (bands at 1,091 k-points) on 16 vCPUs (AMD EPYC), summing to 8.1 min.", "BoltzTraP2, band interpolation and Boltzmann transport, 5 runs (16 atoms, 9 bands): from 4 s (42 irreducible k-points) to 14 s (1,170 irreducible k-points) on 4 vCPUs (AMD EPYC), summing to 34 s.", "BoltzTraP2, band interpolation and Boltzmann transport (16 atoms, 9 bands, 3,272 irreducible k-points): 58 s on 32 vCPUs (AMD EPYC).", "Together these used 2.7 vCPU-hours."]}}